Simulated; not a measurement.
{"formula": "Cs4LaAc3S8", "space_group": "R-3m", "property": "orbital make-up of the electronic states", "method": {"name": "r²SCAN+rVV10, with Löwdin's projections of the states", "program": "our DFT code", "known_error": "In our tests on 61 crystals, our DFT code and VASP agreed within 0.05 eV on a centre and 1 point on a share nine times in ten, but another choice of orbitals often changes a share by 10 to 60% of itself, and typically moves a centre by 0.1 eV, or by 0.3 for an early metal's d and 0.7 for a metal's p."}, "notes": ["Our DFT code projects the states on free atoms' orbitals, made orthogonal by Löwdin's method, and our own script averages over energy, so counts and shares are approximate.", "A shell's centre is the mean energy of the middle 80% of its filled states, over all its element's atoms, and its marks are the means around their 10% and 90% points. Its count includes its share of the bonds, so a formally empty shell has one too.", "Energies are from the valence-band top, and states are counted down to −12 eV, or −17 for Cs 5p, La 5d, Ac 6d and S 3p. A shell may have gaps between its marks, so its centre is a mean and needn't be a level. Weight in a distant band can pull a mark far out, and the centre too.", "The shares of the highest filled and the lowest empty state are means over any states that are degenerate with them. Those within 0.3 eV can differ, since a flatter band nearby can outweigh that state.", "The rest of the states lies in shells that aren't named, such as most elements' outer s, or in no orbital, as between the atoms. Most metals' empty p shells aren't projected on, so their neighbours' counts and shares take in part of that weight.", "The empty d shell of Cs isn't projected on, so the other atoms' shares take in part of that weight.", "The d shells of La and Ac are wide enough to take in part of the neighbours' states, so their weight in the filled states can be too high.", "The f shell of La is empty in the free atom, so its count is mixed in from other states, and its weight in the filled states depends much on the projection.", "The f shell of Ac is empty in the free atom, so its count is mixed in from other states, and its weight in the filled states depends much on the projection.", "These states are calculated without spin–orbit coupling, which would split Cs 5p.", "The remaining notes are on the crystal's structure and ground state.", "The gap in r²SCAN+rVV10 is typically 20 to 30% too narrow, by our tests."], "values": {"filled_shells": {"Cs 5p": {"electrons_per_atom": 5.9, "centre_eV": -7.44, "lower_mark_eV": -7.8, "upper_mark_eV": -7.2}, "La 5d": {"electrons_per_atom": 1.7, "centre_eV": null, "lower_mark_eV": null, "upper_mark_eV": -0.5}, "La 4f": {"electrons_per_atom": 0.2, "centre_eV": -0.42, "lower_mark_eV": -3.2, "upper_mark_eV": -0.1}, "Ac 6d": {"electrons_per_atom": 1.7, "centre_eV": null, "lower_mark_eV": null, "upper_mark_eV": -0.5}, "Ac 5f": {"electrons_per_atom": 0.5, "centre_eV": -1.81, "lower_mark_eV": -10.1, "upper_mark_eV": -0.1}, "S 3p": {"electrons_per_atom": 4.9, "centre_eV": -0.79, "lower_mark_eV": -1.7, "upper_mark_eV": -0.1}}, "shares_within_0.3_eV_of_the_valence_band_top_percent": {"S 3p": 88, "Ac 5f": 4, "Ac 6d": 1, "La 4f": 1, "the rest": 5}, "shares_within_0.3_eV_of_the_conduction_band_bottom_percent": {"Ac 6d": 45, "La 5d": 17, "S 3p": 6, "Ac 5f": 1, "La 4f": 1, "the rest": 30}, "shares_of_the_highest_filled_state_percent": {"S 3p": 90, "Ac 5f": 6, "the rest": 4}, "shares_of_the_lowest_empty_state_percent": {"Ac 6d": 40, "La 5d": 24, "S 3p": 6, "the rest": 31}}, "structure": {"cell": {"a": 8.835, "c": 24.16}, "sites": [["Cs", "3a", 0, 0, 0], ["Cs", "9e", 0.5, 0, 0], ["La", "3b", 0, 0, 0.5], ["Ac", "9d", 0.5, 0, 0.5], ["S", "6c", 0, 0, 0.232], ["S", "18h", 0.1633, 0.8367, 0.5642]], "relaxed_in": "r²SCAN+rVV10", "starting_structure": "a calculated one from the Alexandria database"}, "ground_state": {"method": "r²SCAN+rVV10", "program": "our DFT code", "energy_above_hull_meV_per_atom": 3, "magnetic_order": "none"}, "notes_on_the_results": {"notes": ["Part of La 5d lies far down, among the s bands, which pull its lower mark down to −10.4 eV, and can pull its centre too, which comes out at −2.13 eV, so neither is given as a value.", "Part of Ac 6d lies far down, among the s bands, which pull its lower mark down to −10.7 eV, and can pull its centre too, which comes out at −2.75 eV, so neither is given as a value.", "The highest energy at which Cs 5p holds most of the states is −7.18 eV, and the next band begins 5.00 eV above that."]}, "run_times": {"this_property": ["Our DFT code, r²SCAN+rVV10 single point with density of states (16 atoms, 4×4×4 k-mesh, 8×8×8 k-mesh for the density of states): 41 s on 16 vCPUs (Intel Xeon)."]}}